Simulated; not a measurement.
{"formula": "HfAgAuIn", "space_group": "F-43m", "property": "Mössbauer parameters", "of": {"nucleus": "197Au"}, "method": {"name": "r²SCAN", "program": "dft", "known_error": "In our tests on ten salts, and no alloy, its splittings missed the measured ones by 0.4 mm/s on average, and by as much where they were small."}, "notes": ["The parameters are for atoms at rest. They are calculated with harder PAW data than usual. Velocities are for the γ ray of 77.3 keV.", "The line was fitted to shifts from −1.47 to +2.45 mm/s, so one outside that range may be further off.", "The values leave out spin–orbit coupling."], "structure": {"cell": {"a": 6.725}, "sites": [["Hf", "4a", 0, 0, 0], ["Ag", "4c", 0.25, 0.25, 0.25], ["Au", "4d", 0.75, 0.75, 0.75], ["In", "4b", 0.5, 0.5, 0.5]], "relaxed_in": "r²SCAN", "starting_structure": "a calculated one from the Alexandria database"}, "values": {"sites": {"Au": {"isomer_shift_mm_per_s": null, "quadrupole_splitting_mm_per_s": 0}}}, "ground_state": {"method": "r²SCAN", "program": "dft", "energy_above_hull_meV_per_atom": 130, "magnetic_order": "none"}, "notes_on_the_results": {"notes": ["At Au the isomer shift comes out as +4.19 mm/s.", "By Löwdin's projections, Au's d orbitals hold 9.55 electrons. These counts move charge from anions to cations, so they compare only between sites with like neighbours, and to about 0.03 electron.", "The isomer shift is against a source in Pt, from the density at the nucleus by a straight line that is fitted to the measured shifts of 12 sites. It misses those by nearly a fifth of their range, so the shift isn't given as a value."]}, "run_times": {"this_property": ["r²SCAN single point with electric field gradients, 2 runs (4 atoms, 800 eV cutoff): 26 s (17×17×17 k-mesh) and 62 s (24×24×24 k-mesh) on 4 vCPUs (AMD EPYC).", "r²SCAN single point (4 atoms, 14×14×14 k-mesh): 32 s on 4 vCPUs (Intel Xeon).", "Together these used 8.0 vCPU-minutes."]}}